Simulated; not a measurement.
{"formula": "MgAu2Ge", "space_group": "P2_1/m", "property": "Bader charges", "method": {"name": "r²SCAN, with Bader's analysis of the density", "program": "our DFT code", "known_error": "In our tests on over 100 crystals, our DFT code's and VASP's mean charges of an element differed by 0.01 e in the median, and by about 0.3 e at most, in perchlorates, where our DFT code's match a calculation with all the electrons."}, "notes": ["A Bader charge is not an oxidation state: in a salt it's usually smaller, and in an alloy it also counts how the atoms share the space.", "Our own script averages the atoms' charges, and gives any maximum of the density on a bond between two like atoms of a non-metal or metalloid to those atoms.", "Electrons between the atoms, as in an electride, count as an atom's unless the density has a maximum there.", "The values leave out spin–orbit coupling."], "structure": {"cell": {"a": 3.57, "b": 7.028, "c": 6.082, "beta": 106.26}, "sites": [["Mg", "2e", 0.0309, 0.25, 0.0633], ["Au", "4f", 0.3855, 0.044, 0.7617], ["Ge", "2e", 0.7628, 0.25, 0.5115]], "relaxed_in": "r²SCAN", "starting_structure": "a calculated one from the Alexandria database"}, "values": {"mean_charges_e": {"Mg": 1.64, "Au": -0.95, "Ge": 0.26}, "mean_basin_volumes_Å3": {"Mg": 6.1, "Au": 25.0, "Ge": 17.1}}, "ground_state": {"method": "r²SCAN", "program": "our DFT code", "energy_above_hull_meV_per_atom": 124, "magnetic_order": "none"}, "run_times": {"this_property": ["Our DFT code, r²SCAN single point with Bader charges (8 atoms, 624 k-points): 7 s on 16 vCPUs (AMD EPYC)."]}}